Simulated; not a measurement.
{"formula": "Ba2SmInSe5", "space_group": "Cmc2_1", "property": "relaxed structure and ground state", "method": {"name": "vdW-DF3-opt2", "program": "VASP 6.6.1", "in_general": "The crystal is relaxed with density functional theory in VASP, a plane-wave PAW code, using vdW-DF3-opt2, a nonlocal van der Waals functional, with spin. DFT starts from a learned potential's guess (PET-MAD or PET-OMat) where that lies near the starting structure, and from the starting structure too where the guess goes far. A few collinear magnetic orders are tried wherever a moment survives, and the relaxation keeps the starting symmetry unless such an order lowers it. All this is at 0 K, for perfectly ordered crystals, without zero-point energy, spin–orbit coupling or a Hubbard U. VASP gives the energies, forces and stresses, and our own optimiser moves the atoms and the cell, with the stress corrected for the finite cutoff.", "caveats": ["Sm's empty 4f level may really lie below the conduction band, and narrow the gap.", "Holding 4f in the core can leave false steps in formation energy against La and Lu, which keep it in the valence. We haven't measured them in vdW-DF3-opt2. A frozen 4f shell overstates the lanthanides' contraction. In our r²SCAN tests against measured cells, insulators' volumes were typically 2% too large with Pr or Nd and 1 to 2% too small with Dy to Tm, against 0.5% too large with Y, La or Lu.", "Our PAW files hold the 4f electrons of Sm in the core, as those of a trivalent ion, so its 4f moments and levels are left out unless a method treats that shell by name."]}, "notes": ["Sm is calculated as trivalent, with its 4f electrons held in the core, so their moment and levels are left out."], "values": {"volume_Å3_per_atom": 29.8, "density_g_per_cm3": 5.79, "formation_energy_eV_per_atom": -1.679, "band_gap_eV": 0.94, "least_direct_gap_eV": 0.94, "magnetic_order_without_4f_moments": "none"}, "structure": {"cell": {"a": 4.301, "b": 18.828, "c": 13.247}, "sites": [["Ba", "4a", 0, 0.1167, 0], ["Ba", "4a", 0, 0.1316, 0.3687], ["Sm", "4a", 0, 0.2111, 0.6667], ["In", "4a", 0, 0.4504, 0.244], ["Se", "4a", 0, 0.0483, 0.6279], ["Se", "4a", 0, 0.2909, 0.0218], ["Se", "4a", 0, 0.3141, 0.3186], ["Se", "4a", 0, 0.36, 0.6821], ["Se", "4a", 0, 0.4942, 0.9195]], "relaxed_in": "vdW-DF3-opt2", "starting_structure": "a measured one from the Crystallography Open Database", "before_relaxation": {"space_group": "Cmc2_1", "cell": {"a": 4.287, "b": 18.805, "c": 13.25}, "sites": [["Ba", "4a", 0, 0.1162, 0], ["Ba", "4a", 0, 0.1312, 0.3675], ["Sm", "4a", 0, 0.2108, 0.6642], ["In", "4a", 0, 0.4486, 0.2447], ["Se", "4a", 0, 0.0481, 0.6324], ["Se", "4a", 0, 0.291, 0.0208], ["Se", "4a", 0, 0.3143, 0.3153], ["Se", "4a", 0, 0.3588, 0.6814], ["Se", "4a", 0, 0.4948, 0.9163]]}}, "measured": ["Measured at 153 K: a = 4.287 Å, b = 18.805 Å and c = 13.250 Å (Yin et al., Inorganic Chemistry, 2012; COD 4329520). The relaxed volume is 0.4% larger. In the measured cell, the relaxed fractional coordinates put every atom within 0.07 Å of its measured place."], "notes_on_the_results": {"notes": ["Relaxed Ba₂SmInSe₅: space group Cmc2_1, 18 atoms in the primitive cell, 29.80 Å³ per atom, 5.79 g/cm³", "Neighbours: Ba1 and Ba2 have 8 Se at 3.26 to 3.78 Å. Sm has 6 Se at 2.81 to 3.11 Å [SmSe₆ octahedron, uneven bonds, angles 83 to 97°]. In has 4 Se (1 at 2.55, 2 at 2.64 and 1 at 2.75 Å) [InSe₄, with angles of 93, 103, 109 and 122°]. Se1 has 2 In at 2.64 Å (109° apart), 1 Sm at 3.11 Å and 2 Ba at 3.54 and 3.78 Å. Se2 has 2 Sm at 2.88 Å (97° apart) and 3 Ba (1 at 3.29 and 2 at 3.30 Å). Se3 has 1 In at 2.75 Å, 2 Sm at 2.98 Å and 3 Ba (2 at 3.48 and 1 at 3.50 Å). Se4 has 1 Sm at 2.81 Å and 4 Ba (2 at 3.26 and 2 at 3.28 Å). Se5 has 1 In at 2.55 Å and 4 Ba (2 at 3.27 and 2 at 3.33 Å). The shortest Sm–In distance is 3.86 Å.", "Formation energy: −1.679 eV per atom, from bcc Ba (space group Im-3m), rhombohedral Sm (space group R-3m), tetragonal In (space group I4/mmm) and trigonal Se (space group P3_121).", "Holding 4f in the core can leave false steps in formation energy against La and Lu, which keep it in the valence. We haven't measured them in vdW-DF3-opt2. A frozen 4f shell overstates the lanthanides' contraction. In our r²SCAN tests against measured cells, insulators' volumes were typically 2% too large with Pr or Nd and 1 to 2% too small with Dy to Tm, against 0.5% too large with Y, La or Lu. Sm's empty 4f level may really lie below the conduction band, and narrow the gap.", "Magnetism: no moments survive from a start with parallel spins. Sm's 4f moment is left out, since its 4f electrons are held in the core.", "Band gap (vdW-DF3-opt2): 0.94 eV, direct, at Γ."]}, "run_times": {"this_calculation": ["The learned potential PET-OMat, first guess at the structure, which DFT may not use (18 atoms): 9 s on 4 vCPUs (AMD EPYC).", "VASP, vdW-DF3-opt2 single point, 3 runs (18 atoms): from 1.7 min (10 k-points, spin-polarised, light settings) to 2.6 min (81 k-points) on 32 vCPUs, summing to 6.7 min.", "The learned potential PET-OMat, finite-difference Hessian to precondition DFT's relaxation, 2 runs (18 atoms): 9 to 11 s each on 4 vCPUs (Intel Xeon).", "VASP, vdW-DF3-opt2 relaxation, 2 runs (18 atoms): 3.3 min (20 k-points, 3 steps) and 5.3 min (10 k-points, 4 steps) on 32 vCPUs (AMD EPYC).", "VASP, vdW-DF3-opt2 single point with band energies (18 atoms, 81 k-points, bands at 73 k-points): 7.4 min on 32 vCPUs (AMD EPYC).", "Together these used 12 vCPU-hours."]}}